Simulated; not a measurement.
{"title": "Dissociative adsorption, on bare AlN(10-10): SiMe₃(NMe₂) dissociates at its bond to NMe₂", "sort": "dissociative adsorption", "process": "Steps of this sort occur in an inhibitor's adsorption for area-selective deposition. These molecules and this surface are one of many combinations that were calculated for comparison, and need not be a working process.", "equation": "SiMe₃(NMe₂) → SiMe₃* + NMe₂*", "notation": "A star marks what is bound to the surface. Me is methyl and NMe₂ is dimethylamido.", "surface": "bare AlN(10-10)", "molecules": ["SiMe₃(NMe₂), (dimethylamino)trimethylsilane (DMATMS)"], "series": [{"series": "on several surfaces: SiMe₃(NMe₂) dissociates at its bond to NMe₂", "what_changes": "the surface", "here": "bare AlN(10-10)"}], "method": {"slab": "The slab was cut from the bulk crystal, with 4 bilayers and a bare, relaxed back. The lowest 2 are held. The cell has r²SCAN+rVV10's own lattice constants. For this record DFT relaxed all but the 48 held atoms of the slab's 96 (Al₄₈N₄₈), in a periodic cell of 10.56 by 9.95 Å at 118° (0.93 nm²) that is 27.5 Å high.", "dft": "Plane-wave PAW DFT in our DFT code, with a cutoff of 510 eV (around which the plane waves fade out), the Γ point alone, Gaussian smearing of 0.01 eV and a dipole correction. Each gas is one molecule in a box, at the same cutoff. Structures were converged on r²SCAN+rVV10's own forces, to 0.03 eV/Å unless a doubt says otherwise, by our optimiser, in which a learned potential only chooses the next point. Each energy is then a single point with a search for lower electronic states, magnetic ones included. The values in HSE06-D3(BJ), rev-vdW-DF2, RPBE and ωB97M-V are such single points on r²SCAN+rVV10's structures, and not those methods' own minima or saddles. RPBE has no dispersion term, so can put a state that dispersion binds, as it does a large adsorbed molecule, far too high.", "search": "Paths were searched with the potential PET-MAD (PET-MAD-S 1.6, learned from r²SCAN without spin), with D3(BJ) added. From 3 choices of reacting atoms it relaxed 215 poses with the bonds half made, tried to climb from 33 of them to saddles, and drove the bonds from 20 other starts, and found 8 paths, repeats included. The choices were of these sorts: with the molecule's Si brought to an N atom bonded to three Al, and its N to an Al atom bonded to three N, across the bond between those; with the molecule's Si brought to an N atom bonded to three Al, and its N to an Al atom bonded to three N; with the molecule's Si brought to an N atom bonded to four Al, and its N to an Al atom bonded to three N, across the bond between those. A second learned potential made 140 further searches for saddles and relaxed 200 poses of the adsorbed gas. 2 of the lowest paths were then tried in DFT. The record gives one that runs downhill from the gas if there is one, and otherwise the lowest, preferring those without side reactions. Each saddle has a negative curvature in DFT, and was followed down on both sides. A lower path, or another reaction altogether, may exist. Any barrier between the gas and the path's start wasn't searched for in DFT.", "zero_point_terms": "They are harmonic, from the vibrations of 13 atoms at and around the reacting bonds, with all the others held. Each is for r²SCAN+rVV10's own states, and needn't suit a method whose value is between others. None is given for a value whose free molecule isn't wholly among those atoms. ", "warnings": "The optimiser's points go through the program's interface for dynamics, which can warn of a trajectory's energy whenever the search jumps to an unrelated structure. A real change of electronic state at a given structure shows against its single point, and is then listed as a doubt."}, "known_errors": ["This sort of step missed our check against measurements. Against 2 measured activation energies of water's and methanol's sticking on Si(001), with zero-point terms added, r²SCAN+rVV10 was off by 0.45 eV on average (123% of their mean size), and too low in each. On the same structures the error was 0.27 eV (74%) in HSE06-D3(BJ), 0.33 eV (92%) in rev-vdW-DF2, 0.15 eV (40%) in RPBE. An apparent activation energy of sticking is only a rough measure of the saddle's energy from the gas. No precursor was checked.", "In 97 random steps of this kind, searched with one potential, a second search with twice the tries found a path more than 0.1 eV lower, or one with no barrier, in 16, where barriers averaged 0.9 eV. Three slower ones hadn't ended, and neither search can find a mechanism that wasn't among its routes.", "On our structures, mostly of non-metals, VASP's single points repeated 133 of r²SCAN+rVV10's barriers to 0.008 eV on average (1% of their mean size), and 159 reaction energies to 0.012 eV (1%). A finer k-mesh moved such values by under 0.01 eV on average (under 1%), and by 0.17 eV at most.", "Energies are electronic ones, extrapolated to no smearing, with no zero-point, thermal or entropy terms and no spin–orbit coupling. They hold for this slab and coverage, and the slab's size wasn't varied for this case."], "reacting_bonds": {"site_and_mechanism": "with the molecule's Si brought to an N atom bonded to three Al, and its N to an Al atom bonded to three N, across the bond between those", "bonds_to_form": ["Si97–N93", "N111–Al87"], "bonds_to_break": ["Si97–N111"], "bonds_free_to_break_or_stay": ["N93–Al87"]}, "outcome": "One saddle was found on the path.", "values": [{"quantity": "barrier", "definition": "The energy of the saddle less that of the path's start.", "eV": {"r²SCAN+rVV10": 0.33, "HSE06-D3(BJ)": 0.28, "rev-vdW-DF2": 0.32, "RPBE": 0.49, "ωB97M-V": 0.34}, "agreement": "The slab's 4 methods with dispersion span 0.06 eV, or 18% of r²SCAN+rVV10's value.", "zero_point_term_to_add_eV": {"r²SCAN+rVV10": -0.03}}, {"quantity": "saddle's energy from the gas", "definition": "The energy of the saddle less that of the reactants apart. It's negative where the saddle lies below the gas's level.", "eV": {"r²SCAN+rVV10": -1.58, "HSE06-D3(BJ)": -1.84, "rev-vdW-DF2": -1.41, "RPBE": 0.16, "ωB97M-V": -1.71}, "agreement": "The slab's 4 methods with dispersion agree on the sign, and span 0.43 eV, or 27% of r²SCAN+rVV10's value. RPBE, without dispersion, has the opposite sign to r²SCAN+rVV10."}, {"quantity": "reverse barrier", "definition": "The energy of the saddle less that of the path's end.", "eV": {"r²SCAN+rVV10": 1.07, "HSE06-D3(BJ)": 1.15, "rev-vdW-DF2": 0.94, "RPBE": 0.82, "ωB97M-V": 1.12}, "agreement": "The slab's 4 methods with dispersion span 0.21 eV, or 20% of r²SCAN+rVV10's value.", "zero_point_term_to_add_eV": {"r²SCAN+rVV10": -0.02}}, {"quantity": "adsorption energy", "definition": "The energy of the path's start less that of the reactants apart. It's negative where the gas binds, before it reacts. Only places near the reacting sites were searched.", "eV": {"r²SCAN+rVV10": -1.91, "HSE06-D3(BJ)": -2.12, "rev-vdW-DF2": -1.73, "RPBE": -0.33, "ωB97M-V": -2.05}, "agreement": "The slab's 4 methods with dispersion agree on the sign, and span 0.39 eV, or 20% of r²SCAN+rVV10's value. RPBE, without dispersion, has the same sign as r²SCAN+rVV10."}, {"quantity": "reaction energy", "definition": "The energy of the path's end less that of the reactants apart. It's negative where the step releases energy. The product is the minimum in which this path ends, and may not be the lowest.", "eV": {"r²SCAN+rVV10": -2.65, "HSE06-D3(BJ)": -2.99, "rev-vdW-DF2": -2.35, "RPBE": -0.66, "ωB97M-V": -2.84}, "agreement": "The slab's 4 methods with dispersion agree on the sign, and span 0.64 eV, or 24% of r²SCAN+rVV10's value. RPBE, without dispersion, has the same sign as r²SCAN+rVV10."}], "notes": ["A separate search over sites and conformers found no product of this equation alone that lies more than 0.05 eV below this path's.", "No rate is given, since the barrier or the vibrations that were calculated don't support one."], "states": {"about": "All of these are r²SCAN+rVV10's, unless a key names another method. An atom's number is its place in the cell, and a bonded neighbour is any atom within about 1.3 times the sum of the covalent radii, which at a saddle can be a mere contact. Energies count from the surface before the step, with any arriving gas far away. An imaginary wavenumber is from DFT's curvature along a direction that the optimiser's model gave, so its size is a lower limit. A slab's gap and edges are those of the whole thin slab at its k-points, surface states and underside included, so they aren't the material's own. Where a molecule has no bound empty level, its LUMO is a state of its box. The dipole is the whole cell's, and is positive where its positive end is on top.", "in_order": [{"state": "the surface before the step", "is": "a minimum", "lengths_Å": {"N93–Al87": 1.76}, "bonded_neighbours_Å": {"Al87": "N93 1.76, N83 1.83, N81 1.83", "N93": "Al87 1.76, Al76 1.83, Al78 1.83"}, "bader_charges_e": {"Al87": 2.43, "N93": -2.42}, "gap_eV": {"r²SCAN+rVV10": 3.15, "HSE06-D3(BJ)": 3.91}, "band_edges_from_the_vacuum_eV": {"r²SCAN+rVV10": {"highest_filled": -5.82, "lowest_empty": -2.67}, "HSE06-D3(BJ)": {"highest_filled": -6.32, "lowest_empty": -2.42}}, "dipole_e_Å": 0.0}, {"state": "the arriving gas", "is": "a molecule of SiC₅H₁₅N", "lengths_Å": {"Si97–N111": 1.73}, "bonded_neighbours_Å": {"Si97": "N111 1.73, C102 1.87, C98 1.87, C106 1.88", "N111": "C112 1.45, C110 1.45, Si97 1.73"}, "bader_charges_e": {"Si97": 3.02, "N111": -1.51}, "homo_lumo_gap_eV": {"r²SCAN+rVV10": 4.76, "HSE06-D3(BJ)": 5.12}}, {"state": "the path's start", "is": "a minimum", "energy_eV": -1.91, "lengths_Å": {"Si97–N93": 3.22, "N111–Al87": 2.06, "Si97–N111": 1.86, "N93–Al87": 1.8}, "bonded_neighbours_Å": {"Al87": "N93 1.80, N81 1.90, N83 1.90, N111 2.06", "N93": "Al87 1.80, Al78 1.81, Al76 1.81", "Si97": "C102 1.86, C106 1.86, C98 1.88, N111 1.86", "N111": "C112 1.49, C110 1.49, Si97 1.86, Al87 2.06"}, "bader_charges_e": {"Al87": 2.49, "N93": -2.42, "Si97": 2.97, "N111": -1.56, "sum over the atoms from the gas": -0.11}, "gap_eV": {"r²SCAN+rVV10": 2.9, "HSE06-D3(BJ)": 3.67}, "dipole_e_Å": 0.52}, {"state": "the saddle", "is": "a saddle", "energy_eV": -1.58, "lengths_Å": {"Si97–N93": 2.41, "N111–Al87": 1.95, "Si97–N111": 1.95, "N93–Al87": 1.83}, "angles_deg": {"N111–Si97–N93": 76, "Al87–N93–Si97": 90, "Si97–N111–Al87": 101, "N93–Al87–N111": 92}, "imaginary_wavenumber_per_cm": 107, "bonded_neighbours_Å": {"Al87": "N93 1.83, N81 1.88, N83 1.88, N111 1.95", "N93": "Al87 1.83, Al78 1.85, Al76 1.86", "Si97": "C102 1.87, C106 1.91, C98 1.92, N111 1.95", "N111": "C112 1.48, C110 1.48, Si97 1.95, Al87 1.95"}, "bader_charges_e": {"Al87": 2.5, "N93": -2.38, "Si97": 2.9, "N111": -1.54, "sum over the atoms from the gas": -0.18}, "gap_eV": {"r²SCAN+rVV10": 3.19, "HSE06-D3(BJ)": 3.96}, "dipole_e_Å": 0.28}, {"state": "the path's end", "is": "a minimum", "energy_eV": -2.65, "lengths_Å": {"Si97–N93": 1.77, "N111–Al87": 1.83, "Si97–N111": 3.07, "N93–Al87": 1.97}, "bonded_neighbours_Å": {"Al87": "N111 1.83, N81 1.89, N83 1.89, N93 1.97", "N93": "Si97 1.77, Al78 1.93, Al76 1.93, Al87 1.97", "Si97": "N93 1.77, C102 1.87, C98 1.87, C106 1.95", "N111": "C112 1.45, C110 1.45, Al87 1.83"}, "bader_charges_e": {"Al87": 2.51, "N93": -2.48, "Si97": 2.98, "N111": -1.44, "sum over the atoms from the gas": -0.14}, "gap_eV": {"r²SCAN+rVV10": 2.32, "HSE06-D3(BJ)": 3.16}, "dipole_e_Å": 0.23, "other_bonds_since_the_reactants": "Al88–C106 formed"}]}, "structures": {"about": "Positions in Å of the reacting groups and the atoms that hold them, with the vacuum along +z. The slab is periodic in its plane, so two bonded atoms may be printed a cell apart. The minima and saddles are r²SCAN+rVV10's.", "the path's start": "Al76 2.76 1.45 14.07; Al78 5.48 2.90 14.07; N81 4.21 -1.24 14.04; N83 6.90 0.19 14.06; Al87 5.21 0.11 14.92; Al88 2.88 4.48 14.63; N93 4.37 1.70 14.86; Si97 4.70 1.11 18.00; C98 4.68 0.43 19.76; H99 5.63 0.00 20.09; H100 4.48 1.29 20.41; H101 3.89 -0.29 19.93; C102 5.91 2.51 17.97; H103 5.43 3.36 18.46; H104 6.21 2.82 16.97; H105 6.81 2.28 18.54; C106 2.94 1.61 17.65; H107 2.94 2.60 17.18; H108 2.39 1.68 18.59; H109 2.40 0.95 16.97; C110 6.74 -0.56 17.32; N111 5.32 -0.28 16.94; C112 4.53 -1.51 17.27; H113 7.36 0.30 17.10; H114 7.10 -1.43 16.76; H115 6.82 -0.77 18.40; H116 3.46 -1.31 17.11; H117 4.66 -1.78 18.32; H118 4.85 -2.35 16.65", "the saddle": "Al76 2.76 1.45 14.08; Al78 5.48 2.90 14.09; N81 4.20 -1.24 14.00; N83 6.91 0.20 14.03; Al87 5.23 0.07 14.87; Al88 2.86 4.49 14.67; N93 4.38 1.69 14.95; Si97 4.39 1.55 17.36; C98 3.88 0.91 19.10; H99 4.62 0.28 19.60; H100 3.74 1.79 19.73; H101 2.93 0.37 19.10; C102 5.79 2.72 17.76; H103 5.32 3.60 18.23; H104 6.38 3.05 16.91; H105 6.46 2.29 18.52; C106 2.82 2.61 17.14; H107 3.11 3.54 16.61; H108 2.42 2.93 18.11; H109 2.03 2.08 16.59; C110 6.51 -0.33 17.40; N111 5.16 -0.15 16.80; C112 4.34 -1.32 17.21; H113 7.17 0.49 17.10; H114 6.94 -1.28 17.04; H115 6.46 -0.34 18.49; H116 3.29 -1.14 16.96; H117 4.38 -1.46 18.29; H118 4.70 -2.23 16.72", "the path's end": "Al76 2.73 1.43 14.07; Al78 5.51 2.92 14.06; N81 4.20 -1.22 14.01; N83 6.90 0.22 14.03; Al87 5.29 -0.04 14.99; Al88 2.88 4.49 14.74; N93 4.37 1.70 15.04; Si97 4.13 2.21 16.72; C98 2.96 1.18 17.76; H99 3.49 0.38 18.26; H100 2.51 1.82 18.53; H101 2.16 0.75 17.16; C102 5.66 2.65 17.69; H103 5.36 2.85 18.73; H104 6.15 3.54 17.30; H105 6.40 1.86 17.71; C106 3.21 3.93 16.91; H107 3.69 4.89 16.66; H108 3.26 3.97 18.00; H109 2.13 4.03 16.74; C110 6.80 -0.60 17.36; N111 5.49 -0.54 16.74; C112 4.66 -1.59 17.28; H113 7.49 0.14 16.93; H114 7.28 -1.58 17.22; H115 6.74 -0.39 18.44; H116 3.63 -1.53 16.90; H117 4.58 -1.52 18.37; H118 5.03 -2.60 17.03"}, "run_times": ["search for the step's paths with the learned potential PET-MAD and D3(BJ) (118 atoms): 2,422 s on 16 vCPUs (Intel Xeon).", "first guesses at the step's saddles with the learned potential PET-MAD and D3(BJ) (118 atoms): 354 s on 16 vCPUs (AMD EPYC).", "searches for saddles and their ends with a learned potential, and not DFT, 3 runs (118 atoms): 21 to 213 s each on one shared H100.", "turning groups about their bonds, with no energies: 2 s on 4 vCPUs (Intel Xeon).", "relaxations with a learned potential, and not DFT, 2 runs (118 atoms): 24 to 59 s each on one shared H100.", "checks of the proposed structures with the learned potential PET-MAD and D3(BJ), 2 runs (118 atoms): 16 to 128 s each on 8 vCPUs (Intel Xeon).", "r²SCAN+rVV10 relaxation in our DFT code, with the learned potential PET-MAD choosing the steps, 8 runs (96 to 118 atoms): 27 to 82 s each on 16 vCPUs (AMD EPYC).", "r²SCAN+rVV10 single point in our DFT code, with a search for lower electronic states, 11 runs (96 to 118 atoms): 30 to 46 s each on 16 vCPUs (AMD EPYC, Intel Xeon).", "r²SCAN+rVV10 relaxation of a molecule in our DFT code, with the learned potential PET-MAD choosing the steps (22 atoms): 36 s on 8 vCPUs (AMD EPYC).", "r²SCAN+rVV10 single point of a molecule in our DFT code, with a search for lower electronic states (22 atoms): 35 s on 8 vCPUs (AMD EPYC).", "r²SCAN+rVV10 search for saddles and their ends in our DFT code, with the learned potential PET-MAD choosing the steps (118 atoms): 312 s on 16 vCPUs (AMD EPYC).", "search for the lowest product with the learned potential PET-MAD and D3(BJ) (118 atoms): 351 s on 16 vCPUs (AMD EPYC).", "rev-vdW-DF2 single point of a molecule in our DFT code, with a search for lower electronic states (22 atoms): 20 s on 8 vCPUs (AMD EPYC).", "RPBE single point of a molecule in our DFT code, with a search for lower electronic states (22 atoms): 12 s on 8 vCPUs (AMD EPYC).", "HSE06-D3(BJ) single point of a molecule in our DFT code, with a search for lower electronic states (22 atoms): 12 s on one H200.", "ωB97M-V single point of a molecule in our DFT code, with a search for lower electronic states (22 atoms): 13 s on one H200.", "rev-vdW-DF2 single point in our DFT code, with a search for lower electronic states (96 atoms): 23 s on 16 vCPUs (AMD EPYC).", "RPBE single point in our DFT code, with a search for lower electronic states (96 atoms): 16 s on 16 vCPUs (AMD EPYC).", "HSE06-D3(BJ) single point in our DFT code, with a search for lower electronic states (96 atoms): 11 s on one H200.", "ωB97M-V single point in our DFT code, with a search for lower electronic states (96 atoms): 16 s on one H200.", "rev-vdW-DF2 single points on 3 structures in our DFT code, with a search for lower electronic states (118 atoms): 116 s on 16 vCPUs (AMD EPYC).", "RPBE single points on 3 structures in our DFT code, with a search for lower electronic states (118 atoms): 48 s on 16 vCPUs (AMD EPYC).", "HSE06-D3(BJ) single points on 3 structures in our DFT code, with a search for lower electronic states (118 atoms): 39 s on one H200.", "ωB97M-V single points on 3 structures in our DFT code, with a search for lower electronic states (118 atoms): 55 s on one H200.", "r²SCAN+rVV10 force constants by finite differences in our DFT code, 4 runs (96 to 118 atoms): 182 to 329 s each on 16 vCPUs (AMD EPYC).", "r²SCAN+rVV10 force constants by finite differences in our DFT code (22 atoms): 260 s on 8 vCPUs (AMD EPYC)."]}